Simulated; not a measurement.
{"formula": "La2Pd3PtAs4", "space_group": "P-4m2", "property": "optical response and colour of a metal", "method": {"name": "r²SCAN", "program": "dft", "known_error": "In our tests on 21 metals, its reflectance near 633 nm missed the measured one by 4 percentage points in the median, but by 19 to 28 in copper, TiN and AuAl₂, and in an earlier test by 38 in VN."}, "notes": ["The spectrum is that of independent particles, without local fields or spin–orbit coupling. The free electrons' damping isn't calculated, but taken as 0.1 eV. The transitions between bands are smeared by 0.1 eV, and their lifetimes, which would smooth peaks and dips, are left out.", "A reflectance is a flat surface's at normal incidence, and the colour is that of its mirror reflection in daylight. They and ε are means over polarisations. The film is free-standing and has that mean ε, and the sunlight is AM1.5G. The sphere is far smaller than the wavelength, and a value for a range is a mean over photon energy.", "r²SCAN misplaces the f levels of La, so the transitions from or to them are unreliable.", "The lowest plasmon is taken as the first energy at which ε₁ rises through zero with an ε₂ under 2, or under 5 if that zero is sharp. The strongest peak of energy loss can lie far higher. Over 8 eV ε₁ often grazes zero, so the plasmon can be many eV wide, and another zero could have counted. Its energy hasn't been tested against measurement."], "structure": {"cell": {"a": 4.487, "c": 9.795}, "sites": [["La", "2g", 0, 0.5, 0.25], ["Pd", "1a", 0, 0, 0], ["Pd", "2g", 0, 0.5, 0.6168], ["Pt", "1b", 0.5, 0.5, 0], ["As", "1c", 0.5, 0.5, 0.5], ["As", "1d", 0, 0, 0.5], ["As", "2g", 0, 0.5, 0.8702]], "relaxed_in": "r²SCAN", "starting_structure": "a calculated one from the Alexandria database"}, "values": {"unscreened_plasma_energy_of_free_electrons_eV": 3.88, "least_unscreened_plasma_energy_over_polarisations_eV": 2.76, "polarisation_of_plasmon_and_onset": "across c", "lowest_plasmon_eV": 13.41, "interband_onset_eV": null, "reflectance_percent": {"450 nm": 46, "550 nm": 45, "633 nm": 43, "650 nm": 43}, "permittivity_at_633_nm": {"ε1": 2.7, "ε2": 13}, "interband_ε2": {"0.5 eV": 69, "0.75 eV": 48, "1 eV": 33, "1.25 eV": 18, "1.5 eV": 15, "2 eV": 13, "3 eV": 11, "5 eV": 8.0}, "colour_CIELAB": {"L*": 73, "a*": -2, "b*": 0, "C*": 2}, "sunlight_absorbed_by_an_opaque_piece_percent": 46, "daylight_through_a_10_nm_film_percent": 31, "width_of_hyperbolic_range_eV": 0.0, "absorption_of_a_small_sphere_in_water_um2_per_um3": {"400 to 700 nm": 18, "700 to 1350 nm": 8.0}, "mean_interband_ε2_from_800_to_2500_nm": 34}, "ground_state": {"method": "r²SCAN", "program": "dft", "energy_above_hull_meV_per_atom": 51, "magnetic_order": "none"}, "notes_on_the_results": {"notes": ["The free electrons' plasma energy is 3.88 eV (4.3 across c and 2.8 along c). The plasmon is given for light polarised across c, where the crystal conducts best. That polarisation's ε₁ first rises through zero at 1.80 eV, but with an ε₂ of 13 that is too damped to count as a plasmon. The lowest zero that is sharp, or has little loss, is the plasmon at 13.41 eV.", "For light polarised across c, the ε₂ of the transitions between bands is already over 1 at 0.3 eV, the lowest energy that is looked at, so no onset is given. A clear window, in which it stays under 1 just above the plasmon, is looked for only where the plasmon lies under 5 eV.", "At 633 nm, depending on the polarisation, it reflects 44% across c and 40% along c, a contrast of 4 points.", "The absorption of a small sphere of it in water has no strong, clear peak between 0.5 and 5 eV, but rises to 49 μm² per μm³ by 5 eV. The sphere's plasmon needs ε₁ near −3.5 and a small ε₂.", "From 1.47 eV to 1.79 eV, ε₁ is negative for one polarisation and positive for another, and that is the widest of several such stretches. But to count as hyperbolic it has to be larger in size than ε₂ in both, and no such range is 0.05 eV wide. Within that stretch it comes nearest at 1.56 eV, where ε is −5.1 + 16i across c and 1.6 + 13i along c."]}, "run_times": {"this_property": ["r²SCAN single point with independent-particle optics (10 atoms, 294 k-points, 147-point k-mesh for the optics, 179 bands, k·p interpolation between the k-points): 2.1 min on 4 vCPUs (AMD EPYC)."]}}